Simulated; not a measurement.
{"formula": "CsK2Sb", "space_group": "Fm-3m", "property": "large polarons", "method": {"name": "r²SCAN+rVV10, by Fröhlich's model and Feynman's solution of it, from the band masses, the Born charges and the vibrations at Γ, with the response to a field in r²SCAN", "program": "dft", "known_error": "In our tests on six simple semiconductors and halides, the electrons' coupling lay within 20% of the value that follows from measurements in five (listed by Devreese, arXiv:cond-mat/0004497) and was half of it in CuCl (whose measured phonon we took from memory), and holes, edges of d or f bands and compounds of Pb, Bi or Po weren't tested."}, "notes": ["Spin–orbit coupling is left out. Where an edge is made of the levels of Sb, other than s levels, it can change that carrier's mass severalfold, and the other values change with the mass.", "Masses are in electron masses, at the polar phonons' energy from each band edge, and α is the Fröhlich coupling. The model leaves out short-range forces, which can trap a carrier whatever its α.", "The remaining notes are on the crystal's structure and ground state.", "The gap in r²SCAN+rVV10 is typically 20 to 30% too narrow, by our tests.", "With spin–orbit coupling a gap in r²SCAN+rVV10 is usually too narrow, so it needn't be nearer the real one than the gap without."], "values": {"electron_frohlich_coupling": null, "electron_polaron_binding_meV": null, "electron_polaron_mass_m_e": null, "hole_frohlich_coupling": 3.78, "hole_polaron_binding_meV": 50, "hole_polaron_mass_m_e": 4.4, "mean_longitudinal_polar_phonon_meV": 13}, "structure": {"cell": {"a": 8.547}, "sites": [["Cs", "4a", 0, 0, 0], ["K", "8c", 0.25, 0.25, 0.25], ["Sb", "4b", 0.5, 0.5, 0.5]], "relaxed_in": "r²SCAN+rVV10", "starting_structure": "a calculated one from the Materials Project"}, "ground_state": {"method": "r²SCAN+rVV10", "program": "dft", "energy_above_hull_meV_per_atom": 0, "magnetic_order": "none"}, "notes_on_the_results": {"notes": ["ε∞ is 6.10 and ε₀ is 13.3, and 1/ε∞ − 1/ε₀, as a mean over directions, is 0.0887. The longitudinal polar modes that screen most lie between 8 and 16 meV.", "Electrons, at Γ: the conductivity mass is 0.17, and α uses ⟨√m⟩² = 0.17. Summed over the polar modes, α is 1.23, and with a mean phonon of 13 meV the length √(ħ/2mω) is 41.7 Å. The polaron is bound by 15.7 meV, and its mass is 0.22. None of these numbers for the electrons counts as a value, since in r²SCAN+rVV10 another valley at X, or a flat stretch of the band, lies within 0.05 eV of their edge, and the model leaves that out.", "Holes, at Γ: the conductivity mass is 1.3, and α uses ⟨√m⟩² = 1.6, over 3 bands. Summed over the polar modes, α is 3.78, and with a mean phonon of 13 meV the length √(ħ/2mω) is 13.5 Å. The polaron is bound by 50.3 meV, and its mass is 4.4. With the band's anisotropy, the coupling is taken to add to the polaron's mass as α = 4.74 would in a round band. The bands' mixing, which is left out, would make the polaron heavier. By direction and band, the masses run from about 0.18 to 12 or more, so one mass stands for them only roughly. At 0.74 Å⁻¹ from this edge the band is still within 0.05 eV of it, where even the heaviest fitted mass would put it 0.17 eV away. So the band is flatter along that way than the model takes it to be, or has another valley there, and these carriers' values are rough."]}, "run_times": {"this_property": ["r²SCAN+rVV10 finite-difference Γ-point phonons with their ground state (4 atoms, 5×5×5 k-mesh): 23 s on 4 vCPUs (Intel Xeon 6975P-C).", "r²SCAN DFPT permittivity and Born charges with their ground state (4 atoms, 5×5×5 k-mesh, further k-points of its own for the field's response): 33 s on 4 vCPUs (AMD EPYC).", "r²SCAN+rVV10 single point with band energies, 4 runs (4 atoms, 4×4×4 k-mesh): from 4 s (bands at 9 k-points) to 6 s (bands at 1 k-point) on 4 vCPUs, summing to 20 s.", "Together these used 5.1 vCPU-minutes."]}}